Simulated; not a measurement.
{"material": "amorphous SiO₂/largely crystalline HfO₂ with an oxide layer of In", "family": "dipole layers between amorphous silica and largely crystalline hafnia", "design": {"dopant": "In", "codopant": null, "share": 50}, "added_cations_1e14_per_cm2": {"In": 7.26}, "method": "Learned potentials made this structure. NEP89 quenched the two films, and PET-MAD relaxed them, and then, with every mass set to 25 u, melted the middle of the stack at 5000 K, held it at 3200 K for 4.5 ps, cooled it to 1400 K in 9 ps and then to 100 K, and relaxed it. r²SCAN at 500 eV (PAW, Γ point, dipole correction) then relaxed it for up to 12 steps, towards 0.12 eV/Å. Atoms tagged 0 stayed where the potentials put them, and those tagged 2 moved as one body. The undoped stacks' and crystalline oxides' values were calculated beforehand in the DFT code, with the same PAW files. A threshold shift is the vacuum step of a blank, which is the same stack with a layer of HfO₂, less this stack's.", "check_against_measurements": "This method missed its check: for six elements, differences between mean shifts were 0.32 V off, where 0.25 was allowed and predicting no change gives 0.44. That supports a large change's direction, and not its size. The other quantities are unchecked. No measured shift was compared for In.", "limits": "There is no silicon channel, gate metal or fixed charge, and the layer was put at the interface by hand. The potentials have no explicit long-range electrostatics. PET-MAD's energies favour large dipoles more than r²SCAN's do, so it probably exaggerates differences between layers. The slab's free faces can set its gap. The melt's height is fixed by an assumed volume for each oxide, which the added thickness mostly repeats.", "note": "This is one small glass. Its step scatters from glass to glass by 0.6 to 1.2 V, depending on the layer, so only the mean of many is a prediction. A state's shares are as the DFT code divides it among the atoms, and another division would give other shares.", "zero_of_the_shifts": "The blank only adds HfO₂ to HfO₂, which should shift nothing, yet its vacuum step lies 0.26 ± 0.05 V from that of the stack with no layer, for an unknown cause. So the zero of these shifts is unsure by about that much, and those from the blank were mostly more negative than the measured ones. This layer's mean shift is negative from the blank and positive from the stack with no layer, so the calculation doesn't show which way it moves a threshold.", "threshold_shift_of_all_cells_V": {"mean": -0.026, "standard_error": 0.066, "cells": 124, "mean_from_the_stack_with_no_layer": 0.25}, "r2SCAN": {"vacuum_step_hafnia_less_silica_eV": -1.176, "slab_gap_eV": 3.418, "highest_filled_state_shares": {"Si": 0.02, "O": 0.95, "Hf": 0.01, "In": 0.01}, "lowest_empty_state_shares": {"Si": 0.02, "O": 0.56, "Hf": 0.08, "In": 0.34}, "threshold_shift_V": -0.364, "largest_force_left_eV_per_angstrom": 0.102, "dopants": {"In": {"effective_coordination_number": 4.75, "oxygen_bond_angstrom": 2.128, "share_of_its_oxygens_on_Si": 0.33, "share_of_its_oxygens_on_Hf": 0.7}}, "Si_O_Si_bridges": 43, "oxygens_on_one_Si": 10, "O_O_bonds": 0}, "structure_from_the_learned_potentials": {"cell_angstrom": [10.5, 10.5, 29.0], "elements": "Si O Si O O O O Si Si Si O Si Si O O O O O Si O O O Si Si O O Si O O Si Si O Si O O O O O Si O O Si O O O O O Si Si O O O O Si Si O O O O O O Si Si O O O O Si O Si O O O Hf Hf O Hf Hf O Hf Hf O O O O O O O O O Hf Hf Hf O O O O O O O Hf Hf Hf Hf O O O O Hf O O O Hf O O Hf O O O O O Hf O O O O O Hf O O O O Hf O Hf Hf Hf Hf O O O O O Hf In In O O In O In In O In O O O In O O O O In O", "tags": "11111001000011011001110101010110000100111000010100101100000111001011101122211121121121111122211112121112121211111212221211212212111211111211122111111111111111111111", "positions_angstrom": [[6.423, 6.814, 9.828], [3.59, 0.8, 12.408], [2.281, 6.678, 11.69], [4.654, 3.15, 13.024], [7.221, 0.396, 9.986], [4.228, 0.771, 6.153], [3.615, 0.023, 8.507], [10.114, 6.332, 10.282], [8.544, 1.323, 6.268], [1.654, 8.799, 6.773], [7.317, 7.693, 6.25], [6.32, 3.353, 6.305], [7.096, 4.608, 14.332], [9.048, 5.159, 10.618], [10.498, 6.438, 8.694], [6.519, 5.693, 10.998], [8.294, 7.191, 12.97], [3.289, 8.769, 6.604], [4.272, 9.977, 7.122], [6.998, 8.099, 10.602], [0.143, 2.615, 11.174], [8.024, 5.578, 15.379], [1.027, 1.058, 5.984], [5.856, 3.053, 9.398], [3.034, 5.487, 8.17], [4.998, 2.073, 10.416], [7.544, 6.204, 6.892], [0.306, 0.33, 12.52], [8.376, 9.32, 8.133], [4.124, 2.244, 11.811], [7.668, 4.574, 11.246], [3.107, 3.1, 7.279], [0.102, 6.146, 7.114], [7.594, 2.522, 5.72], [7.888, 10.376, 5.853], [8.47, 1.599, 11.999], [9.104, 5.886, 6.585], [1.35, 9.315, 8.314], [1.549, 2.672, 10.424], [9.795, 0.322, 10.066], [0.872, 6.016, 11.24], [2.081, 4.222, 7.814], [1.308, 1.248, 7.59], [0.946, 4.78, 6.807], [2.177, 1.953, 5.206], [2.511, 6.515, 13.32], [8.712, 1.345, 7.913], [7.357, 0.443, 11.615], [7.343, 9.203, 6.853], [6.665, 4.953, 6.312], [7.23, 3.358, 10.228], [1.139, 9.95, 5.726], [6.194, 0.666, 12.665], [4.012, 5.662, 9.45], [8.544, 0.18, 9.037], [5.803, 9.532, 7.245], [6.145, 2.661, 7.783], [0.892, 7.412, 6.464], [7.179, 6.339, 8.471], [7.737, 4.262, 12.848], [1.394, 3.605, 9.144], [9.93, 1.194, 11.47], [2.012, 0.276, 8.701], [4.918, 3.121, 5.468], [3.368, 5.728, 10.932], [10.025, 1.533, 5.624], [2.767, 3.067, 11.35], [8.259, 8.107, 11.673], [4.957, 4.378, 9.305], [3.613, 2.255, 5.979], [4.894, 7.019, 9.331], [8.234, 9.655, 12.135], [2.056, 9.553, 21.945], [9.062, 7.881, 23.076], [0.323, 5.445, 21.467], [3.348, 6.046, 15.619], [9.074, 2.564, 20.859], [5.492, 2.356, 16.804], [9.071, 4.455, 21.973], [3.845, 5.298, 17.406], [5.569, 7.774, 19.337], [7.312, 6.636, 23.203], [5.719, 7.029, 17.401], [7.333, 0.989, 20.656], [5.56, 1.489, 22.65], [8.728, 4.106, 17.787], [7.29, 8.783, 19.729], [9.059, 9.682, 18.25], [2.135, 9.45, 13.96], [5.689, 4.325, 17.601], [3.803, 0.154, 22.482], [7.304, 0.153, 22.494], [5.559, 7.89, 23.069], [3.855, 6.191, 19.365], [3.824, 3.539, 20.447], [9.541, 7.788, 10.712], [2.016, 1.701, 18.896], [3.814, 9.076, 23.786], [3.837, 8.761, 19.695], [9.062, 1.485, 22.666], [0.326, 0.15, 18.81], [2.059, 2.482, 16.864], [3.762, 0.2, 18.788], [3.823, 5.448, 21.466], [5.595, 9.722, 18.124], [2.061, 1.489, 22.648], [9.149, 1.676, 18.878], [2.051, 6.982, 21.269], [7.4, 5.502, 17.478], [3.806, 0.991, 20.661], [5.465, 0.712, 15.372], [9.2, 1.282, 14.991], [2.062, 2.57, 20.841], [5.573, 4.462, 21.963], [3.757, 8.888, 15.71], [0.302, 0.151, 22.493], [5.553, 6.982, 21.263], [3.812, 6.634, 23.206], [0.364, 1.04, 16.96], [0.308, 9.071, 23.794], [0.32, 8.749, 19.762], [7.376, 0.245, 18.766], [7.302, 9.074, 23.794], [0.296, 6.19, 19.513], [2.072, 4.459, 21.964], [0.313, 6.63, 23.212], [7.322, 3.525, 20.457], [7.327, 5.446, 21.465], [0.311, 3.542, 20.419], [5.543, 1.752, 18.86], [9.03, 6.872, 17.473], [5.561, 9.554, 21.934], [2.219, 7.705, 15.226], [2.254, 4.279, 17.975], [9.214, 2.318, 16.848], [9.063, 7.807, 19.299], [5.566, 2.566, 20.838], [2.058, 7.885, 23.074], [3.822, 3.523, 16.027], [7.296, 6.174, 19.458], [0.309, 0.986, 20.687], [9.065, 6.978, 21.268], [9.056, 9.549, 21.948], [2.046, 7.773, 19.244], [7.293, 0.864, 14.45], [3.621, 0.398, 14.574], [6.95, 3.196, 15.212], [7.349, 1.365, 17.028], [0.282, 5.251, 17.671], [0.323, 3.599, 16.385], [0.402, 0.106, 14.757], [8.762, 7.567, 14.951], [0.19, 8.363, 15.183], [2.095, 9.956, 11.921], [3.747, 1.224, 17.056], [7.47, 9.174, 15.263], [5.773, 5.501, 14.261], [3.906, 4.766, 14.042], [1.97, 1.552, 14.991], [2.062, 9.667, 18.253], [1.824, 7.005, 17.34], [2.414, 8.178, 11.131], [5.714, 8.85, 16.175], [1.858, 1.01, 10.126]]}, "structure_after_r2SCAN": {"cell_angstrom": [10.5, 10.5, 29.0], "elements": "Si O Si O O O O Si Si Si O Si Si O O O O O Si O O O Si Si O O Si O O Si Si O Si O O O O O Si O O Si O O O O O Si Si O O O O Si Si O O O O O O Si Si O O O O Si O Si O O O Hf Hf O Hf Hf O Hf Hf O O O O O O O O O Hf Hf Hf O O O O O O O Hf Hf Hf Hf O O O O Hf O O O Hf O O Hf O O O O O Hf O O O O O Hf O O O O Hf O Hf Hf Hf Hf O O O O O Hf In In O O In O In In O In O O O In O O O O In O", "tags": "11111001000011011001110101010110000100111000010100101100000111001011101122211121121121111122211112121112121211111212221211212212111211111211122111111111111111111111", "positions_angstrom": [[6.433, 6.798, 9.834], [3.627, 0.737, 12.266], [2.273, 6.627, 11.622], [4.718, 3.077, 12.938], [7.208, 0.357, 9.958], [4.228, 0.771, 6.153], [3.615, 0.023, 8.507], [10.122, 6.313, 10.264], [8.544, 1.323, 6.268], [1.654, 8.799, 6.773], [7.317, 7.693, 6.25], [6.32, 3.353, 6.305], [7.161, 4.556, 14.199], [9.047, 5.142, 10.525], [10.498, 6.438, 8.694], [6.529, 5.656, 10.982], [8.395, 7.141, 12.95], [3.289, 8.769, 6.604], [4.272, 9.977, 7.122], [7.034, 8.06, 10.619], [0.139, 2.609, 11.184], [8.104, 5.494, 15.232], [1.027, 1.058, 5.984], [5.858, 3.054, 9.368], [3.034, 5.487, 8.17], [4.981, 2.058, 10.328], [7.544, 6.204, 6.892], [0.335, 0.279, 12.444], [8.376, 9.32, 8.133], [4.135, 2.203, 11.732], [7.693, 4.544, 11.174], [3.107, 3.1, 7.279], [0.102, 6.146, 7.114], [7.594, 2.522, 5.72], [7.888, 10.376, 5.853], [8.463, 1.552, 11.963], [9.104, 5.886, 6.585], [1.35, 9.315, 8.314], [1.541, 2.674, 10.428], [9.802, 0.319, 10.042], [0.872, 5.932, 11.205], [2.081, 4.222, 7.814], [1.308, 1.248, 7.59], [0.946, 4.78, 6.807], [2.177, 1.953, 5.206], [2.515, 6.483, 13.24], [8.712, 1.345, 7.913], [7.364, 0.381, 11.576], [7.343, 9.203, 6.853], [6.665, 4.953, 6.312], [7.242, 3.325, 10.179], [1.139, 9.95, 5.726], [6.194, 0.572, 12.608], [4.033, 5.661, 9.428], [8.544, 0.18, 9.037], [5.803, 9.532, 7.245], [6.145, 2.661, 7.783], [0.892, 7.412, 6.464], [7.179, 6.339, 8.471], [7.832, 4.198, 12.749], [1.394, 3.601, 9.142], [9.936, 1.176, 11.451], [2.012, 0.276, 8.701], [4.918, 3.121, 5.468], [3.383, 5.676, 10.905], [10.025, 1.533, 5.624], [2.77, 3.052, 11.343], [8.308, 8.069, 11.669], [4.989, 4.394, 9.264], [3.613, 2.255, 5.979], [4.904, 7.026, 9.348], [8.273, 9.621, 12.114], [2.16, 9.508, 21.692], [9.166, 7.837, 22.823], [0.426, 5.4, 21.214], [3.466, 6.025, 15.476], [9.178, 2.527, 20.613], [5.595, 2.296, 16.584], [9.175, 4.411, 21.72], [3.989, 5.237, 17.22], [5.667, 7.741, 19.104], [7.416, 6.592, 22.95], [5.81, 6.95, 17.187], [7.435, 0.952, 20.41], [5.664, 1.445, 22.397], [8.856, 4.072, 17.606], [7.393, 8.748, 19.5], [9.168, 9.639, 18.018], [2.226, 9.42, 13.832], [5.801, 4.244, 17.437], [3.907, 0.109, 22.23], [7.408, 0.109, 22.241], [5.663, 7.845, 22.816], [3.956, 6.156, 19.134], [3.931, 3.503, 20.192], [9.587, 7.778, 10.701], [2.118, 1.662, 18.657], [3.918, 9.031, 23.533], [3.934, 8.726, 19.462], [9.166, 1.441, 22.413], [0.428, 0.112, 18.583], [2.163, 2.459, 16.639], [3.863, 0.152, 18.549], [3.926, 5.404, 21.213], [5.696, 9.662, 17.903], [2.165, 1.445, 22.395], [9.255, 1.63, 18.645], [2.155, 6.938, 21.016], [7.484, 5.415, 17.281], [3.905, 0.955, 20.415], [5.568, 0.604, 15.231], [9.298, 1.273, 14.796], [2.168, 2.532, 20.594], [5.676, 4.417, 21.71], [3.829, 8.845, 15.567], [0.405, 0.107, 22.24], [5.657, 6.937, 21.01], [3.916, 6.59, 22.953], [0.465, 0.999, 16.733], [0.412, 9.027, 23.541], [0.416, 8.721, 19.546], [7.478, 0.185, 18.536], [7.406, 9.03, 23.541], [0.376, 6.163, 19.266], [2.175, 4.415, 21.711], [0.416, 6.586, 22.959], [7.424, 3.487, 20.207], [7.431, 5.401, 21.212], [0.415, 3.509, 20.164], [5.639, 1.684, 18.622], [9.1, 6.861, 17.213], [5.665, 9.51, 21.681], [2.291, 7.666, 15.085], [2.357, 4.254, 17.748], [9.313, 2.294, 16.635], [9.164, 7.775, 19.059], [5.67, 2.524, 20.594], [2.162, 7.84, 22.821], [3.939, 3.479, 15.838], [7.419, 6.146, 19.223], [0.416, 0.96, 20.446], [9.169, 6.934, 21.015], [9.16, 9.504, 21.695], [2.131, 7.749, 19.015], [7.411, 0.722, 14.348], [3.718, 0.365, 14.42], [7.004, 3.149, 15.075], [7.465, 1.294, 16.802], [0.398, 5.22, 17.43], [0.421, 3.561, 16.16], [0.5, 0.073, 14.633], [8.893, 7.505, 14.93], [0.291, 8.36, 15.047], [2.117, 9.898, 11.813], [3.825, 1.161, 16.81], [7.583, 9.112, 15.136], [5.851, 5.46, 14.096], [3.983, 4.734, 13.894], [2.065, 1.55, 14.773], [2.156, 9.628, 18.025], [1.844, 6.993, 17.128], [2.38, 8.109, 11.022], [5.79, 8.77, 15.956], [1.849, 1.018, 10.112]]}, "run_times": ["melt and quench of 2 cells with the learned potential PET-MAD, 64 runs (164 atoms): 2,241 to 4,167 s each on 4 vCPUs (AMD EPYC, Intel Xeon).", "r²SCAN relaxation, 127 runs (164 atoms): 98 to 1,196 s each on 16 vCPUs (AMD EPYC, Intel Xeon).", "HSE06 single point, 4 runs (164 atoms): 420 to 508 s each on 16 vCPUs (AMD EPYC)."]}